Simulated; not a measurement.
{"formula": "Ti4GeSi7", "space_group": "I2_12_12_1", "property": "electric field gradients and quadrupole couplings", "method": {"name": "r²SCAN", "program": "dft", "known_error": "In our tests on 74 crystals, 83 quadrupole couplings of various elements lay typically 10% from the measured ones, and within 25% four times in five, though small ones can be far off."}, "notes": ["The gradients are for atoms at rest. Vzz is the tensor's principal value of largest size. A coupling is the size of eQVzz/h, for the isotope's tabulated quadrupole moment Q (Stone, IAEA, INDC(NDS)-0833, 2021). A site's number counts its element's sites in the structure's order."], "caution": "Some of these results are doubtful; see the notes after them.", "values": {"sites": {"Ti1": {"Vzz_1e21_V_per_m2": 1.55, "asymmetry": 0.32, "Vzz_axis": "along a (along its bonds to Ge and Si)", "isotope": "49Ti", "quadrupole_coupling_size_MHz": 9.26, "highest_NQR_line_MHz": 1.96}, "Ti2": {"Vzz_1e21_V_per_m2": 1.57, "asymmetry": 0.61, "Vzz_axis": "towards a neighbouring Si", "isotope": "49Ti", "quadrupole_coupling_size_MHz": 9.41, "highest_NQR_line_MHz": 1.94}, "Ti3": {"Vzz_1e21_V_per_m2": 1.4, "asymmetry": 0.09, "Vzz_axis": "along a (towards a neighbouring Si)", "isotope": "49Ti", "quadrupole_coupling_size_MHz": 8.33, "highest_NQR_line_MHz": 1.78}, "Ti4": {"Vzz_1e21_V_per_m2": 1.37, "asymmetry": 0.36, "Vzz_axis": "towards a neighbouring Si", "isotope": "49Ti", "quadrupole_coupling_size_MHz": 8.16, "highest_NQR_line_MHz": 1.73}, "Ge": {"Vzz_1e21_V_per_m2": -9.26, "asymmetry": 0.24, "isotope": "73Ge", "quadrupole_coupling_size_MHz": 43.9, "highest_NQR_line_MHz": 7.28}, "Si1": {"Vzz_1e21_V_per_m2": -3.52, "asymmetry": 0.14}, "Si2": {"Vzz_1e21_V_per_m2": -3.21, "asymmetry": 0.18}, "Si3": {"Vzz_1e21_V_per_m2": -3.21, "asymmetry": 0.16}, "Si4": {"Vzz_1e21_V_per_m2": -3.6, "asymmetry": 0.34}}}, "structure": {"cell": {"a": 8.28, "b": 8.553, "c": 9.618}, "sites": [["Ti", "4a", 0.2494, 0, 0.25], ["Ti", "4b", 0.25, 0.5006, 0], ["Ti", "4c", 0, 0.25, 0.3747], ["Ti", "4c", 0, 0.25, 0.8766], ["Ge", "4a", 0.5862, 0, 0.25], ["Si", "4a", 0.9164, 0, 0.25], ["Si", "8d", 0.0894, 0.0015, 0.0031], ["Si", "8d", 0.1624, 0.2509, 0.1257], ["Si", "8d", 0.1633, 0.2461, 0.6218]], "relaxed_in": "r²SCAN", "starting_structure": "an ordered model of a disordered alloy, made by putting other elements into a structure from the Materials Project or the Crystallography Open Database and relaxing it with the learned potential PET-OMat"}, "ground_state": {"method": "r²SCAN", "program": "dft", "energy_above_hull_meV_per_atom": 45, "magnetic_order": "none"}, "notes_on_the_results": {"notes": ["At Ge, Si1, Si2, Si3 and Si4, a coarser mesh of k-points may change the gradient by up to a quarter, or by 0.04 × 10²¹ V/m² where it is small."]}, "run_times": {"this_property": ["r²SCAN single point with electric field gradients, 2 runs (24 atoms): 21 s (288 k-points) and 40 s (576 k-points) on 16 vCPUs (AMD EPYC)."]}}